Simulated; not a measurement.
{"formula": "Hf3TiSb2", "space_group": "Immm", "property": "surface energy and work function", "of": {"face": "(0 0 1)", "termination": "Hf, with Sb at 0.56 Å beneath it as cut"}, "method": {"name": "r²SCAN on a slab", "program": "dft", "known_error": "In our r²SCAN tests on four faces of Fe and Ni, work functions were 0.25 to 1.0 eV too low, and Fe's mean surface energy matched measurement; other magnets' are untested."}, "notes": ["The slab was started in the crystal's magnetic order, and no other was tried at the face.", "The surface stress is rough: in our test on one face of a metal, it went from 0.8 to 1.9 N/m with the mesh and the thickness.", "The moments are sizes, for each element's outermost atoms, however deep those lie. Each is within a sphere whose radius is about 0.4 of its atom's shortest bond, so a change in that bond at the face changes the value by that alone.", "The cut breaks 24.2 Hf–Hf (3.70 to 3.72 Å) and 12.1 Hf–Sb (2.90 Å) bonds per nm², for the two new faces together.", "The slab is bare and stoichiometric. A learned potential (PET-OMat) chose its cut and starting positions, from which r²SCAN relaxed it. A reconstruction may have been missed, and no other thickness was tried.", "The values leave out spin–orbit coupling."], "caution": "The crystal's structure or ground state is in some doubt; see the notes after the results.", "structure": {"cell": {"a": 3.912, "b": 4.217, "c": 15.302}, "sites": [["Hf", "2a", 0, 0, 0], ["Hf", "4j", 0.5, 0, 0.1735], ["Ti", "2c", 0.5, 0.5, 0], ["Sb", "4j", 0.5, 0, 0.3628]], "relaxed_in": "r²SCAN", "starting_structure": "a calculated one from the Alexandria database", "slab": {"atoms": 24, "thickness_A": 15.3, "surface_cell": {"a": 4.22, "b": 7.83, "gamma": 90.0}}}, "values": {"surface_energy_J_per_m2": 1.25, "work_function_eV": 3.29, "tensile_surface_stress_averaged_over_directions_N_per_m": -2.1, "outer_atoms_move_out_from_slab_middle_A": {"Hf": -0.37}, "moment_within_spheres_of_topmost_atoms_μB": {"Ti": 0.76}, "their_moment_within_spheres_in_the_crystal_μB": {"Ti": 0.76}}, "ground_state": {"method": "r²SCAN", "program": "dft", "energy_above_hull_meV_per_atom": 4, "magnetic_order": "antiferromagnetic"}, "notes_on_the_results": {"notes": ["The remaining notes are on the crystal's structure and ground state.", "Only some starts reach its moments, and DFT often gives such a metal moments that the real one lacks, so this one's may not be real."]}, "run_times": {"this_property": ["The learned potential PET-OMat, first guess at the structure, which DFT may not use (12 atoms): 14 s on 4 vCPUs (AMD EPYC).", "The learned potential PET-OMat, screening and relaxations of candidate slabs, 3 runs (at most 96 atoms): from 68 s (1 face) to 4.0 min (12 faces) on 16 vCPUs (AMD EPYC), summing to 6.4 min.", "r²SCAN relaxation in a fixed cell, 7 runs (spin-polarised, cell with vacuum): from 3.8 min (24 atoms, 45 k-points, 4 steps) to 35 min (36 atoms, 25 k-points, 10 steps) on 16 vCPUs (Intel Xeon), summing to 2.2 h.", "r²SCAN single point, 11 runs (spin-polarised): from 1.7 min (24 atoms, 91 k-points, cell with vacuum) to 21 min (48 atoms, 49 k-points, cell with vacuum) on 16 vCPUs (Intel Xeon), summing to 1.9 h.", "Together these used 67 vCPU-hours.", "These runs were for 7 cuts of its faces together."]}}